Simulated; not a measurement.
{"formula": "TiW7", "space_group": "P4/mmm", "property": "electron–phonon coupling and superconductivity", "method": {"name": "Harmonic phonons and their coupling to the electrons by linear response in PBEsol, with spin–orbit coupling, and then the isotropic Eliashberg equations, with an assumed μ* of 0.13, the conventional value (arXiv:cond-mat/9604124), which we take at the phonons' root mean square energy", "program": "dft", "known_error": "In our tests on 11 heavy superconductors it gave 0.4 to 3.4 times the measured transition temperatures, and typically 0.8 times."}, "notes": ["The mesh of phonons stands for a supercell 13 Å wide. The electrons' smearing of 0.4 eV, with which the phonons were calculated, can hide a weak charge-density wave. For the sums over the Fermi surface, the phonons and their coupling were interpolated onto a much denser mesh.", "A transition temperature of zero means that none was found down to 0.1 K.", "It's in PBEsol since the DFT code's linear response in r²SCAN doesn't take spin–orbit coupling."], "caution": "Some of these results are doubtful; see the notes after them.", "structure": {"cell": {"a": 4.474, "c": 6.326}, "sites": [["Ti", "1a", 0, 0, 0], ["W", "1b", 0, 0, 0.5], ["W", "1c", 0.5, 0.5, 0], ["W", "1d", 0.5, 0.5, 0.5], ["W", "4i", 0, 0.5, 0.2507]], "relaxed_in": "r²SCAN", "starting_structure": "a calculated one from the Open Quantum Materials Database"}, "values": {"electron_phonon_coupling_lambda": 0.18, "lambda_by_the_element_that_moves": {"Ti": 0.02, "W": 0.16}, "three_lowest_branches_share_of_lambda_percent": 14, "most_strongly_coupled_share_of_the_zone_that_gives_half_of_lambda_percent": 34, "superconducting_temperature_K": 0.0, "superconducting_temperature_at_other_mu_star_K": {"0.10": 0, "0.16": 0}, "superconducting_temperature_anisotropic_K": 0.0, "sommerfeld_coefficient_with_phonon_enhancement_mJ_per_K2_per_mol_of_formula_units": 9.0, "states_of_both_spins_at_fermi_level_per_eV_per_atom": 0.4, "plasma_energy_eV": 5.9, "root_mean_square_fermi_speed_1e6_m_per_s": 0.72, "coupling_weighted_logarithmic_mean_phonon_energy_meV": 20, "coupling_weighted_root_mean_square_phonon_energy_meV": 23, "lambda_times_mean_square_phonon_energy_meV2": 94, "phonon_energy_below_which_half_of_lambda_lies_meV": 20, "highest_phonon_energy_meV": 38}, "ground_state": {"method": "r²SCAN", "program": "dft", "energy_above_hull_meV_per_atom": 0, "magnetic_order": "none"}, "notes_on_the_results": {"notes": ["The values aren't for the structure given, but for the one to which it relaxes again in PBEsol without spin–orbit coupling, where its volume is 1.5% smaller.", "With an eighth of the points on the mesh for the Fermi surface, λ comes out 8% lower. That is usually mostly the coarser mesh's own error, and no error bar. The full mesh's density of states is within 3% of the converged one. The phonons' own mesh wasn't refined. At q = (0.5, 0, 0), q = (0.5, 0, 0.5), q = (0.5, 0.5, 0) and q = (0.5, 0.5, 0.5) in the reciprocal axes of the cell that is given, where a distortion would double the primitive cell, the phonons are merely interpolated, so an instability there could be missed."]}, "run_times": {"this_property": ["PBEsol single point, 2 runs (8 atoms): 5 s (72 k-points) and 10 s (720 k-points) on 4 vCPUs (AMD EPYC).", "PBEsol relaxation (8 atoms, 294 k-points, 5 steps): 13 s on 4 vCPUs (AMD EPYC).", "PBEsol+SOC DFPT electron–phonon coupling with its ground state, Boltzmann resistivity and Eliashberg equations (8 atoms, 486 k-points, 18-point q-mesh, 9,216-point fine k- and q-mesh): 4.5 h on 60 vCPUs (AMD EPYC).", "Together these used 269 vCPU-hours."]}}